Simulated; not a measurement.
{"formula": "V3CrB4", "space_group": "Pmm2", "property": "Bader charges", "method": {"name": "r²SCAN, with Bader's analysis of the density", "program": "our DFT code", "known_error": "In our tests on over 100 crystals, our DFT code's and VASP's mean charges of an element differed by 0.01 e in the median, and by about 0.3 e at most, in perchlorates, where our DFT code's match a calculation with all the electrons."}, "notes": ["Sites are numbered by element in the order of the structure's list, and are given only where an element's atoms differ by 0.05 e or more.", "A Bader charge is not an oxidation state: in a salt it's usually smaller, and in an alloy it also counts how the atoms share the space.", "Our own script averages the atoms' charges, and gives any maximum of the density on a bond between two like atoms of a non-metal or metalloid to those atoms.", "Electrons between the atoms, as in an electride, count as an atom's unless the density has a maximum there.", "The remaining notes are on the crystal's structure and ground state.", "r²SCAN puts the magnetic metals Cr, Fe and Co too low in energy beside many of their compounds, so one that has been made can seem unstable, most of all where that element is among its competing phases."], "values": {"mean_charges_e": {"V": 1.11, "Cr": 0.74, "B": -1.02}, "charges_of_unlike_sites_e": {"V1": 1.18, "V2": 1.08, "V3": 1.08, "B1": -0.92, "B2": -1.08, "B3": -1.04, "B4": -1.03}, "mean_basin_volumes_Å3": {"V": 8.7, "Cr": 9.3, "B": 8.7}}, "structure": {"cell": {"a": 2.944, "b": 3.004, "c": 7.933}, "sites": [["V", "1a", 0, 0, 0], ["V", "1b", 0, 0.5, 0.4959], ["V", "1c", 0.5, 0, 0.7035], ["Cr", "1d", 0.5, 0.5, 0.2025], ["B", "1a", 0, 0, 0.2852], ["B", "1b", 0, 0.5, 0.7884], ["B", "1c", 0.5, 0, 0.4109], ["B", "1d", 0.5, 0.5, 0.9154]], "relaxed_in": "r²SCAN", "starting_structure": "a guess, made by putting other elements into another crystal's structure, and relaxing or resizing it with learned potentials"}, "ground_state": {"method": "r²SCAN", "program": "our DFT code", "energy_above_hull_meV_per_atom": 1, "magnetic_order": "none"}, "run_times": {"this_property": ["Our DFT code, r²SCAN single point with Bader charges (8 atoms, 1,260 k-points): 31 s on 4 vCPUs (AMD EPYC)."]}}